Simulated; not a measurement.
{"formula": "Sr3As4", "space_group": "Fdd2", "property": "point defect", "of": {"defect": "O on As's site", "site": ["As", "16b", 0.0859, 0.3299, 0.4811]}, "method": {"name": "r²SCAN+rVV10 supercell at one k-point, searched from several starting structures in PBEsol, corrected for its size, and set against HSE06's band edges", "program": "VASP 6.6.1, with our DFT code for the band edges and the permittivity, and pydefect 0.10.1 for the correction", "known_error": "Twenty donors' levels were 0.15 eV from measured ones on average, but the seven deeper than 0.1 eV were 0.4 off and the worst 1.4; formation energies were 0.5 eV off for Schottky and Frenkel pairs, nearly all in halides, and a like calculation of neutral oxygen vacancies was 0.8 eV off."}, "notes": ["Charges from +1 to −1 were calculated, in a supercell of 56 atoms whose images lie 12.0 Å apart. There, at one mean-value k-point, away from Γ, VASP relaxed eleven defect structures with PBEsol, and then, with r²SCAN+rVV10, the best at each charge that the defect held. A relaxation stops, often at its first step in the second functional, once it is predicted to gain under 4 meV more in the first or 8 meV in the second, and that gain is counted. One that runs out of steps may have up to 50 meV left. The size correction (after Kumagai and Oba) uses a static permittivity of 13.5 to 18.7 by axis. Of two sites it is on the one that is lowest at a charge of +1, by 0.85 eV in PBEsol. Its other charges were started only there, and on another site its levels may differ.", "O₂ is taken as no richer than at 1000 K and 1 bar, and all else is at 0 K.", "Only the nearest neighbours are listed, so longer bonds may be left out."], "caution": "Some of these results are doubtful; see the notes after them.", "structure": {"cell": {"a": 14.845, "b": 17.854, "c": 5.975}, "sites": [["Sr", "8a", 0, 0, 0], ["Sr", "16b", 0.002, 0.1672, 0.4745], ["As", "16b", 0.0859, 0.3299, 0.4811], ["As", "16b", 0.0859, 0.4978, 0.001]], "relaxed_in": "r²SCAN+rVV10", "starting_structure": "a measured one from the Crystallography Open Database"}, "values": {"host_band_gap_eV": 1.14, "stable_charges": [1, -1], "further_charges_may_be_stable": true, "transition_levels": [{"charges": "+1/-1", "above_valence_band_eV": 0.4, "below_conduction_band_eV": 0.75}], "formation_energy_with_fermi_level_at_valence_band_top_eV": {"+1": 1.5, "-1": 2.29}, "formation_energy_with_fermi_level_in_mid_gap_eV": 1.72, "growth_for_these_energies": {"favours_the_defect": "most", "chemical_potentials_from_elements_at_0_K_eV": {"O": -3.59, "As": -0.16}, "in_equilibrium_with": ["solid SrAs₃ from the Materials Project", "solid SrO from the Materials Project"]}}, "ground_state": {"method": "r²SCAN+rVV10", "program": "our DFT code", "energy_above_hull_meV_per_atom": 0, "magnetic_order": "none"}, "notes_on_the_results": {"notes": ["Aligned by the mean electrostatic potential, HSE06's valence-band top lies 0.17 eV below r²SCAN+rVV10's, and its conduction-band bottom 0.16 eV above r²SCAN+rVV10's, whose gap is 0.81 eV with the supercell's settings. Unless it is said below, a deep level stays put while those edges move, so its depth changes by that edge's shift.", "The level (+1/−1) is where those two charges cross, but the charge 0 may be stable between them, since the search for a trapped hole found only one that has at most a quarter of its orbital on any one atom, and whose depth this method can't give. Such a carrier can still be a small polaron that one atom shares with its neighbours. By r²SCAN or r²SCAN+rVV10, with the self-interaction taken out, most that we examined had over two thirds of their orbital on seven atoms. The charge of +1 may not be stable at all, since the state at a charge of 0 may lie lower.", "At a charge of +1, it has 1 As at 1.87 Å, where As had 1 As at 2.47 Å, and lies 0.9 Å off the site. At a charge of −1, it has 4 Sr at 2.37 to 2.49 Å, where As had 1 As at 2.47 Å (of which 1 As is now 3.47 Å away), and lies 1.1 Å off the site, and one Sr atom has moved 1.2 Å towards the defect's site.", "These further numbers aren't settled. A state at a charge of 0 isn't counted, since a carrier might trap itself more deeply. If it is counted, then by r²SCAN+rVV10's own states, at +1, 0 and −1, the metastable (0/−1) lies 0.26 eV above the valence-band top. A carrier in a wide orbital is counted from its band edge there, and moves with it from r²SCAN to HSE06. The energy of a hole in a wide orbital depends on the cell. At its one k-point, the perfect crystal's highest filled level lies 0.09 eV below the valence-band top. At a charge of 0 the search for a trapped hole found one that is bound by 0.53 eV, but only 22% of it lies on its leading atom. The distortion that traps the hole costs 0.22 eV, so that its light would peak at 0.40 eV.", "The remaining notes are on the crystal's structure and ground state.", "At its size, the gap in r²SCAN+rVV10 is typically 20 to 40% too narrow, by our tests, and can be under half the real one."]}, "run_times": {"this_property": ["Our DFT code, r²SCAN single point, 2 runs (14 atoms): 14 s (24 k-points) and 41 s (160 k-points) on 4 vCPUs (AMD EPYC).", "Our DFT code, r²SCAN single point with band energies (14 atoms, 81 k-points, bands at 89 k-points): 86 s on 16 vCPUs (Intel Xeon).", "Our DFT code, r²SCAN single point with band energies, 2 runs (14 atoms): 36 s (75 k-points, bands at 4 k-points) and 38 s (81 k-points, bands at 18 k-points) on 4 vCPUs (AMD EPYC).", "Our DFT code, HSE06 single point with band energies (14 atoms, 45 k-points, bands at 3 k-points): 6.7 min on 16 vCPUs (Intel Xeon).", "Our DFT code, r²SCAN DFPT Γ-point phonons, permittivity and Born charges with their ground state (14 atoms, 81 k-points, further k-points of its own for the field's response): 3.0 min on 16 vCPUs (AMD EPYC).", "pydefect, finite-size charge corrections, 24 runs: 2 to 3 s each on 4 vCPUs, summing to 52 s.", "Its runs, timed or not, include those on the perfect crystal, and any on an element, but not those behind its hull of competing phases."]}}